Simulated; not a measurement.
{"formula": "MgRhIrIn", "space_group": "F-43m", "property": "plasma frequency and Fermi velocity", "method": {"name": "r²SCAN", "program": "The DFT code and BoltzTraP2 26.3.1", "known_error": "In our tests on 28 metals, its plasma frequencies missed the measured ones by 13% in the median and were mostly too high, most of all in the magnets Fe and FeSn, at 1.7 and 2.6 times the measured."}, "notes": ["BoltzTraP2 interpolated the bands from 120 irreducible k-points. The sums over the Fermi surface are at 300 K, without spin–orbit coupling. The plasma frequency is Drude's, unscreened. All electrons are taken to have one mean free path λ, which isn't calculated. Correlations that make electrons heavier are left out."], "structure": {"cell": {"a": 6.305}, "sites": [["Mg", "4a", 0, 0, 0], ["Rh", "4c", 0.25, 0.25, 0.25], ["Ir", "4d", 0.75, 0.75, 0.75], ["In", "4b", 0.5, 0.5, 0.5]], "relaxed_in": "r²SCAN", "starting_structure": "a calculated one from the Alexandria database"}, "values": {"plasma_frequency_eV": 6.08, "rms_fermi_velocity_1e5_m_per_s": 8.82, "resistivity_times_mean_free_path_1e-16_ohm_m2": 11.9}, "ground_state": {"method": "r²SCAN", "program": "dft", "energy_above_hull_meV_per_atom": 21, "magnetic_order": "none"}, "notes_on_the_results": {"notes": ["On their own k-mesh, these sums have 0.28 states per eV and atom at the Fermi level."]}, "run_times": {"this_property": ["r²SCAN single point with band energies, 3 runs (4 atoms, 9×9×9 k-mesh): from 6 s (bands at 56 k-points) to 14 s (bands at 320 k-points) on 4 vCPUs (AMD EPYC), summing to 31 s.", "BoltzTraP2, band interpolation and Boltzmann transport, 2 runs (4 atoms, 4 bands): 7 s (56 irreducible k-points) and 9 s (120 irreducible k-points) on 4 vCPUs.", "Together these used 3.1 vCPU-minutes."]}}